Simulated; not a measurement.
{"formula": "Sr2Y2Sn2O", "space_group": "I4/mmm", "property": "band gap", "method": {"name": "HSE06, without phonons or spin–orbit coupling, but for the values that name the coupling", "program": "dft", "known_error": "In our tests HSE06 closed several narrow gaps, of up to 0.3 eV, and an optical one of 0.75 eV. A zero can also be false where the real crystal has a lower symmetry."}, "notes": ["The calculation keeps the crystal's symmetry, so it could miss a gap that needs orbitals or charges to order, or atoms to pair."], "caution": "The crystal's structure or ground state is in some doubt; see the notes after the results.", "values": {"band_gap_eV": 0.0, "band_gap_with_spin_orbit_eV": 0.0}, "structure": {"cell": {"a": 4.763, "c": 17.395}, "sites": [["Sr", "4e", 0, 0, 0.1721], ["Y", "4c", 0, 0.5, 0], ["Sn", "4e", 0, 0, 0.3738], ["O", "2a", 0, 0, 0]], "relaxed_in": "r²SCAN", "starting_structure": "a guess, made by putting other elements into another crystal's structure, and relaxing or resizing it with learned potentials"}, "ground_state": {"method": "r²SCAN", "program": "dft", "energy_above_hull_meV_per_atom": 0, "band_gap_eV": 0.0, "band_gap_with_spin_orbit_eV": 0.0, "magnetic_order": "none"}, "notes_on_the_results": {"notes": ["The valence and conduction bands overlap, by at least 0.16 eV.", "When HSE06 is made self-consistent with spin–orbit coupling, any gap is still under 0.05 eV.", "The remaining notes are on the crystal's structure and ground state.", "The ground state's bands, in r²SCAN, touch or overlap only slightly, and that functional can close a real gap."]}, "run_times": {"this_property": ["HSE06 single point with band energies (7 atoms, 72 k-points, bands at 7 k-points): 77 s on 16 vCPUs (AMD EPYC).", "HSE06+SOC single point with band energies (7 atoms, 72 k-points, bands at 1 k-point): 3.1 min on 16 vCPUs (AMD EPYC).", "Together these used 71 vCPU-minutes."]}}